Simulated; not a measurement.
{"formula": "PmSmY2N4", "space_group": "P2/m", "property": "refractive index and optical absorption", "method": {"name": "r²SCAN by independent particles, moved to HSE06's gap, without excitons, local fields, phonons or spin–orbit coupling", "program": "our DFT code", "known_error": "We have no test with 4f electrons held in the core, and in our tests on 54 other crystals with direct gaps over 1.2 eV, it missed the refractive index measured below the gap by 3% on average."}, "notes": ["The onsets share the error of HSE06's gap. In our tests on six semiconductors with 4f electrons in the core, HSE06's gap was narrower than the measured one, mostly an edge of absorption, by 0.35 eV on average and by up to 0.6.", "The remaining notes are on the crystal's structure and ground state.", "Pm and Sm are calculated as trivalent, with their 4f electrons held in the core, so those moments and levels are left out. Their PAW files are pslibrary's, regenerated with an added f projector that was set by agreement with VASP.", "Sm's empty 4f level may really lie below the conduction band, and narrow the gap."], "caution": "Some of these results are doubtful; see the notes after them.", "structure": {"cell": {"a": 6.108, "b": 3.527, "c": 6.112, "beta": 109.46}, "sites": [["Pm", "1a", 0, 0, 0], ["Sm", "1e", 0.5, 0.5, 0], ["Y", "1f", 0, 0.5, 0.5], ["Y", "1g", 0.5, 0, 0.5], ["N", "2m", 0.2485, 0, 0.7428], ["N", "2n", 0.2536, 0.5, 0.258]], "relaxed_in": "r²SCAN", "starting_structure": "a calculated one from the Alexandria database"}, "values": {"refractive_index_at_long_wavelengths": 3.19, "electronic_permittivity": 10.2, "refractive_index_at_589_nm": 2.84, "refractive_index_at_589_nm_by_polarisation": {"perpendicular to the ab plane": 2.84, "along b": 2.85, "along a": 2.85}, "birefringence_at_long_wavelengths": 0.018, "birefringence_at_589_nm": 0.013, "abbe_number": null, "onset_of_direct_absorption_at_1_per_μm_eV": 1.06, "onset_above_band_gap_eV": 0.25, "onset_of_direct_absorption_at_10_per_μm_eV": 1.21, "direct_absorption_at_589_nm_per_μm": 22, "efficiency_of_an_ideal_solar_cell_0.5_μm_thick_by_direct_absorption_percent": 22.1}, "ground_state": {"method": "r²SCAN", "program": "our DFT code", "energy_above_hull_meV_per_atom": 12, "magnetic_order_without_4f_moments": "none"}, "notes_on_the_results": {"notes": ["Every transition is moved up by 0.48 eV, which makes the least direct gap 0.82 eV, as in HSE06. That is also its band gap, to within 0.02 eV.", "The transition across r²SCAN's least direct gap, at Γ, is forbidden or nearly so: its Kane energy 2|p|²/m is under 0.01 eV. The first transition at that point whose mean Kane energy is 1 eV or more lies 0.29 eV higher.", "The polarisations' onsets lie close together: their spread, from where one reaches 1 per μm to where all do, is 0.01 eV.", "Up to 8 eV, the mean ε₂, smoothed by 0.1 eV, has a peak of 6.9 at 1.4 eV.", "Light of 589 nm lies above the direct gap, so the index there is the real part of a complex one, which we haven't tested and which can change fast with the wavelength. The mean index doesn't rise from 656 nm to 486, where it is 2.97 and 2.69, so it has no Abbe number.", "Sunlight (AM1.5G) offers 53.5 mA/cm² above the band gap of 0.81 eV, of which a film 500 nm thick on a mirror, with no reflection at its front, absorbs 45.6. With only the radiative loss of a perfect absorber with that gap, a film's efficiency would be 22.1%. That is as uncertain as the absorption near the edge.", "The shift exceeds the gap that it corrects, so the strength of the absorption near the edge is uncertain. The 4f electrons of Pm and Sm are held in the core, so every transition from or to them is missing, and the real crystal can absorb light below these onsets.", "The remaining notes are on the crystal's structure and ground state.", "In r²SCAN, a gap as narrow as this crystal's is often half the real one, or less."]}, "run_times": {"this_property": ["Our DFT code, HSE06 single point with band energies (8 atoms, 128 k-points, bands at 1 k-point): 77 s on 16 vCPUs (Intel Xeon).", "Our DFT code, r²SCAN single point with independent-particle optics (8 atoms, 250 k-points, 79 bands, k·p interpolation between the k-points): 44 s on 4 vCPUs (Intel Xeon).", "Our DFT code, r²SCAN single point with independent-particle optics (8 atoms, 250 k-points, 1 k-point for the optics, 31 empty bands): 18 s on 4 vCPUs (Intel Xeon).", "Together these used 25 vCPU-minutes."]}}